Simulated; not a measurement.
{"material": "amorphous Nb₀.₇Si₀.₃O₁.₄₃N₀.₆₁ on InP", "family": "amorphous insulators on silicon, germanium and other cubic channels", "design": {"channel": "InP", "host": "Nb", "guest": "Si", "share": 0.3, "nitrogen": 0.3}, "what": "one periodic stack of amorphous Nb₀.₇Si₀.₃O₁.₄₃N₀.₆₁ and InP(001), with two interfaces", "formula": "In48Nb35N33O80P40Si15", "method": "A stack is periodic, with two abrupt interfaces on InP(001), and has no native oxide, interlayer, hydrogen or fixed charge. Both of the channel's faces end in In. The insulator has just enough extra anions to take the electrons of the faces' cut bonds. The insulator was melted and quenched between the faces by the learned potential PET-MAD, with every mass set to 25 u, under restraints that keep the channel whole, its back bonds free of anions, the anions apart and the film unpolarised. Then r²SCAN relaxed it for up to about eight steps at one k-point, with the channel's inner planes held, and lined up the two sides by the potentials at their atoms. The insulator's edges are medians over 6 cells of the glass alone, which PET-MAD quenched and r²SCAN relaxed. They are from PBE0 with 1/ε∞ of exact exchange, in one snapshot of PET-MAD's zero-point and 300 K vibrations. The channel's edges are HSE06's at r²SCAN's lattice, with the valence edge raised as spin–orbit coupling raises r²SCAN's. The code is our DFT code, but for the channel's lattice and spin–orbit shift and the glass's ε∞, which are VASP's.", "check_against_measurements": {"summary": "This method failed its check, against internal photoemission from one group on 12 channels and photoemission from seven groups on silicon. Between channels, a change in the insulator's conduction edge over the channel's valence edge was 0.68 eV off (root mean square), where 0.5 was allowed and predicting no change gives 0.70. A change of insulator was 0.69 eV off for electrons, against 0.64, and 0.87 for holes, against 0.92. Without silica, both were about twice as far off as predicting no change. Against internal photoemission, the conduction edges of insulators other than silica lay 0.5 eV too low on silicon, on average, and 0.5 eV too high on germanium. Barriers for holes were 0.7 eV too high on average, and Al₂O₃'s and HfO₂'s on silicon 0.9 to 2.3 eV too high. Nine of the alloy channels weren't compared, SiGe among them. The channel's gap, which the barrier for electrons subtracts, is unchecked, as are the density, the permittivity and the bonds.", "properties": {}}, "caveats": ["The potential feels no long-range field, and it sets where the ions near the interface end up, and so the interface's dipole. Melting eight pairs again in r²SCAN moved their mean barriers by up to 0.7 eV, and the standard errors leave that out.", "A stack has a gap if r²SCAN gives it over 0.3 eV at its one k-point. The others are averaged in, and the mean is unsound if they are the majority.", "By our own rule, a cell is partly crystallised if its cations' strongest Bragg peak is over half a perfect crystal's. Glassy ones have 0.15 to 0.4 of it, and some lie between.", "The hybrid's gaps of these glasses can miss those of real films by about 2 eV either way. Silica's is 9.9 eV against a measured 8.9 (Afanas'ev and Stesmans, 2000)."], "this_stack": {"electron_barrier_ev": 1.223, "hole_barrier_ev": 1.572, "r2scan_gap_at_one_k_point_ev": 1.585}, "mean_of_all_stacks": {"electron_barrier_ev": 1.338, "hole_barrier_ev": 1.461, "percent_with_a_gap": 100.0}, "partly_crystallised": false, "strongest_bragg_peak_of_the_cations": 0.183, "mean_atom_of_the_channel_faces": {"bonds_to_insulator_anions": 2.438, "bonds_to_insulator_cations": 0.125, "bonds_along_the_face": 0.0, "share_with_under_four_bonds": 0.0}, "largest_force_left_ev_angstrom": 0.089, "quench_ps": 13.8, "structure_from_learned_potential": {"lattice_angstrom": [[11.81, 0.0, 0.0], [0.0, 11.81, 0.0], [0.0, 0.0, 35.913]], "sites_fractional": [["In", 0.0117, 0.0035, 0.4045], ["In", 0.2468, 0.2932, 0.4114], ["In", 0.986, 0.5063, 0.4151], ["In", 0.2504, 0.7492, 0.3972], ["In", 0.4857, 0.0494, 0.4167], ["In", 0.7684, 0.2474, 0.4292], ["In", 0.4954, 0.4836, 0.409], ["In", 0.7631, 0.7815, 0.4216], ["P", 0.1142, 0.3927, 0.3686], ["P", 0.3599, 0.1413, 0.3691], ["P", 0.1212, 0.8758, 0.3624], ["P", 0.3902, 0.6229, 0.3669], ["P", 0.6422, 0.3672, 0.3751], ["P", 0.8718, 0.1338, 0.3738], ["P", 0.6227, 0.8914, 0.3779], ["P", 0.8641, 0.6365, 0.375], ["In", 0.9989, 0.2518, 0.3298], ["In", 0.2545, 0.0058, 0.3271], ["In", 0.9912, 0.7419, 0.328], ["In", 0.2523, 0.5026, 0.3277], ["In", 0.5063, 0.255, 0.3308], ["In", 0.7514, 0.0028, 0.3311], ["In", 0.5135, 0.76, 0.33], ["In", 0.7489, 0.4998, 0.3312], ["P", 0.125, 0.125, 0.2877], ["P", 0.375, 0.375, 0.2877], ["P", 0.125, 0.625, 0.2877], ["P", 0.375, 0.875, 0.2877], ["P", 0.625, 0.125, 0.2877], ["P", 0.875, 0.375, 0.2877], ["P", 0.625, 0.625, 0.2877], ["P", 0.875, 0.875, 0.2877], ["In", 0.0, 0.0, 0.2466], ["In", 0.25, 0.25, 0.2466], ["In", 0.0, 0.5, 0.2466], ["In", 0.25, 0.75, 0.2466], ["In", 0.5, 0.0, 0.2466], ["In", 0.75, 0.25, 0.2466], ["In", 0.5, 0.5, 0.2466], ["In", 0.75, 0.75, 0.2466], ["P", 0.125, 0.375, 0.2055], ["P", 0.375, 0.125, 0.2055], ["P", 0.125, 0.875, 0.2055], ["P", 0.375, 0.625, 0.2055], ["P", 0.625, 0.375, 0.2055], ["P", 0.875, 0.125, 0.2055], ["P", 0.625, 0.875, 0.2055], ["P", 0.875, 0.625, 0.2055], ["In", 0.0, 0.25, 0.1644], ["In", 0.25, 0.0, 0.1644], ["In", 0.0, 0.75, 0.1644], ["In", 0.25, 0.5, 0.1644], ["In", 0.5, 0.25, 0.1644], ["In", 0.75, 0.0, 0.1644], ["In", 0.5, 0.75, 0.1644], ["In", 0.75, 0.5, 0.1644], ["P", 0.125, 0.125, 0.1233], ["P", 0.375, 0.375, 0.1233], ["P", 0.125, 0.625, 0.1233], ["P", 0.375, 0.875, 0.1233], ["P", 0.625, 0.125, 0.1233], ["P", 0.875, 0.375, 0.1233], ["P", 0.625, 0.625, 0.1233], ["P", 0.875, 0.875, 0.1233], ["In", 0.0054, 0.9969, 0.0812], ["In", 0.2451, 0.2532, 0.0845], ["In", 0.9978, 0.5022, 0.0842], ["In", 0.2451, 0.7568, 0.0813], ["In", 0.5019, 0.9982, 0.0829], ["In", 0.7469, 0.2493, 0.082], ["In", 0.5011, 0.4999, 0.082], ["In", 0.7504, 0.7468, 0.0841], ["P", 0.121, 0.3792, 0.0439], ["P", 0.3608, 0.1172, 0.0476], ["P", 0.1269, 0.8789, 0.036], ["P", 0.3763, 0.6307, 0.0417], ["P", 0.6113, 0.3628, 0.0397], ["P", 0.8771, 0.1254, 0.0412], ["P", 0.6231, 0.8632, 0.0434], ["P", 0.8712, 0.6205, 0.0434], ["In", 0.0084, 0.2489, 0.003], ["In", 0.2602, 0.0108, 0.9936], ["In", 0.9911, 0.7436, 0.002], ["In", 0.2439, 0.5088, 0.0053], ["In", 0.4486, 0.2605, 0.0047], ["In", 0.7611, 0.982, 0.0068], ["In", 0.4785, 0.769, 0.9993], ["In", 0.7557, 0.4817, 0.0061], ["N", 0.1457, 0.2747, 0.4637], ["N", 0.359, 0.6625, 0.8619], ["O", 0.9399, 0.9093, 0.6274], ["N", 0.2331, 0.9731, 0.5142], ["N", 0.5347, 0.5881, 0.6094], ["O", 0.5675, 0.8667, 0.7086], ["O", 0.1628, 0.0391, 0.7981], ["N", 0.6354, 0.9686, 0.5266], ["O", 0.7088, 0.6217, 0.7568], ["N", 0.3927, 0.3643, 0.4361], ["O", 0.3129, 0.2282, 0.5182], ["Nb", 0.0827, 0.4518, 0.8739], ["Nb", 0.7177, 0.9363, 0.7128], ["N", 0.1599, 0.3679, 0.9121], ["O", 0.9286, 0.9536, 0.4529], ["Nb", 0.8704, 0.3332, 0.9285], ["Si", 0.0363, 0.0832, 0.7875], ["Nb", 0.776, 0.962, 0.8054], ["Nb", 0.4852, 0.7327, 0.8867], ["Nb", 0.0148, 0.3662, 0.4822], ["Si", 0.9088, 0.0432, 0.4874], ["O", 0.2156, 0.8954, 0.8663], ["Nb", 0.8426, 0.7521, 0.6081], ["Si", 0.1695, 0.8963, 0.9086], ["N", 0.068, 0.5133, 0.4756], ["Si", 0.5566, 0.8779, 0.4995], ["O", 0.4261, 0.8467, 0.5097], ["Nb", 0.8866, 0.8643, 0.9248], ["N", 0.8013, 0.0177, 0.5847], ["Nb", 0.4999, 0.0151, 0.9429], ["Nb", 0.9821, 0.9612, 0.5766], ["O", 0.0228, 0.1102, 0.7434], ["O", 0.8836, 0.8845, 0.9796], ["O", 0.824, 0.492, 0.9174], ["N", 0.3065, 0.8346, 0.7901], ["N", 0.7568, 0.2373, 0.9235], ["N", 0.7817, 0.9831, 0.9189], ["Nb", 0.4291, 0.567, 0.4988], ["O", 0.1976, 0.7747, 0.9294], ["O", 0.4875, 0.4494, 0.9467], ["Si", 0.9783, 0.1949, 0.8562], ["N", 0.289, 0.6393, 0.4843], ["N", 0.7134, 0.0036, 0.7604], ["O", 0.9681, 0.3903, 0.6648], ["O", 0.498, 0.7074, 0.7763], ["O", 0.4198, 0.4166, 0.5099], ["O", 0.3041, 0.8603, 0.4408], ["Si", 0.3632, 0.7265, 0.7656], ["O", 0.1813, 0.3962, 0.6421], ["O", 0.4191, 0.1303, 0.9657], ["O", 0.9025, 0.6469, 0.5296], ["N", 0.7555, 0.6187, 0.6175], ["O", 0.9872, 0.8055, 0.5683], ["Nb", 0.5643, 0.46, 0.8567], ["O", 0.0298, 0.2881, 0.6032], ["O", 0.1257, 0.6325, 0.9819], ["O", 0.7965, 0.7721, 0.7122], ["N", 0.7971, 0.1344, 0.4818], ["N", 0.3803, 0.0973, 0.5792], ["Nb", 0.6363, 0.112, 0.4921], ["O", 0.7582, 0.8034, 0.8033], ["N", 0.5413, 0.2127, 0.5198], ["O", 0.0303, 0.9074, 0.9083], ["O", 0.834, 0.7591, 0.8863], ["O", 0.6228, 0.6456, 0.6895], ["O", 0.6226, 0.0073, 0.9727], ["O", 0.292, 0.567, 0.6097], ["O", 0.5662, 0.1095, 0.9048], ["N", 0.4633, 0.7759, 0.6368], ["Nb", 0.4151, 0.2394, 0.5594], ["O", 0.4004, 0.9082, 0.9758], ["Si", 0.0699, 0.3146, 0.6461], ["Nb", 0.3318, 0.3951, 0.9255], ["O", 0.9609, 0.3237, 0.8748], ["Si", 0.1669, 0.6412, 0.9381], ["Nb", 0.0131, 0.0743, 0.6913], ["O", 0.9718, 0.3573, 0.5347], ["O", 0.0013, 0.2366, 0.9434], ["O", 0.275, 0.5537, 0.9404], ["N", 0.8894, 0.9444, 0.5235], ["O", 0.3222, 0.3629, 0.9804], ["O", 0.5841, 0.5825, 0.8978], ["Nb", 0.4338, 0.2623, 0.4754], ["O", 0.8577, 0.1323, 0.8585], ["O", 0.819, 0.5498, 0.694], ["O", 0.353, 0.9697, 0.6817], ["N", 0.6665, 0.0, 0.8454], ["O", 0.615, 0.7545, 0.4955], ["Nb", 0.3316, 0.546, 0.8282], ["N", 0.1067, 0.7591, 0.4884], ["O", 0.5501, 0.3496, 0.5808], ["O", 0.0182, 0.1982, 0.813], ["Nb", 0.6166, 0.7027, 0.6405], ["N", 0.8765, 0.963, 0.6969], ["O", 0.6796, 0.0399, 0.6735], ["Nb", 0.802, 0.0125, 0.6384], ["Nb", 0.7245, 0.1017, 0.8914], ["O", 0.6344, 0.3337, 0.8613], ["N", 0.0733, 0.5877, 0.9064], ["N", 0.8968, 0.3649, 0.4463], ["Nb", 0.859, 0.4933, 0.644], ["N", 0.4856, 0.8953, 0.8992], ["Nb", 0.9036, 0.6167, 0.8984], ["Si", 0.0184, 0.3971, 0.5746], ["O", 0.9461, 0.5375, 0.8552], ["O", 0.4328, 0.9913, 0.8335], ["O", 0.8725, 0.3706, 0.9819], ["N", 0.1271, 0.0173, 0.5848], ["N", 0.6768, 0.5351, 0.5411], ["Nb", 0.1595, 0.191, 0.9259], ["N", 0.5745, 0.1863, 0.4468], ["O", 0.6666, 0.5671, 0.8309], ["O", 0.3, 0.6126, 0.7816], ["Si", 0.1509, 0.6289, 0.4689], ["O", 0.942, 0.49, 0.5971], ["Nb", 0.9524, 0.7805, 0.5053], ["Nb", 0.1855, 0.1251, 0.4788], ["Nb", 0.4244, 0.8443, 0.686], ["Si", 0.5579, 0.5651, 0.9434], ["O", 0.9291, 0.7065, 0.946], ["Nb", 0.9666, 0.8129, 0.6881], ["O", 0.5277, 0.5727, 0.4587], ["O", 0.3507, 0.744, 0.7214], ["O", 0.9493, 0.6962, 0.6497], ["N", 0.8304, 0.7352, 0.4726], ["O", 0.1613, 0.16, 0.9789], ["O", 0.4885, 0.6876, 0.9465], ["O", 0.4037, 0.4348, 0.8793], ["N", 0.7495, 0.7886, 0.5592], ["Si", 0.2402, 0.438, 0.6032], ["O", 0.1393, 0.6384, 0.4234], ["O", 0.5561, 0.9657, 0.4638], ["Si", 0.7565, 0.932, 0.5482], ["O", 0.7427, 0.4016, 0.6287], ["O", 0.1449, 0.4518, 0.5708], ["O", 0.0877, 0.9412, 0.6838], ["O", 0.9021, 0.1275, 0.6527], ["O", 0.3139, 0.2349, 0.9168], ["Si", 0.5415, 0.9291, 0.8543], ["Nb", 0.7371, 0.67, 0.5212], ["O", 0.0824, 0.1411, 0.8812], ["Nb", 0.3937, 0.6802, 0.595], ["O", 0.3315, 0.346, 0.5904], ["O", 0.0957, 0.2037, 0.6716], ["O", 0.4395, 0.6468, 0.5463], ["O", 0.4667, 0.4697, 0.8136], ["O", 0.3111, 0.8217, 0.5807], ["Nb", 0.2741, 0.9785, 0.5674], ["Nb", 0.641, 0.69, 0.8001], ["N", 0.5651, 0.7846, 0.8436], ["O", 0.6614, 0.5788, 0.9713], ["O", 0.0293, 0.7542, 0.7264], ["O", 0.3509, 0.1288, 0.4588], ["Nb", 0.28, 0.9481, 0.8205], ["O", 0.1514, 0.0514, 0.4361], ["O", 0.0276, 0.1064, 0.4994], ["Si", 0.7413, 0.6436, 0.7138], ["N", 0.7335, 0.833, 0.6374], ["Nb", 0.638, 0.4743, 0.5886], ["Nb", 0.2744, 0.8321, 0.4893], ["O", 0.1943, 0.4647, 0.8373], ["O", 0.2137, 0.007, 0.9317], ["O", 0.9371, 0.9948, 0.8008]]}, "structure_after_r2scan": {"lattice_angstrom": [[11.81, 0.0, 0.0], [0.0, 11.81, 0.0], [0.0, 0.0, 35.913]], "sites_fractional": [["In", 0.0152, 0.0014, 0.4022], ["In", 0.2518, 0.2869, 0.4088], ["In", 0.9879, 0.506, 0.4143], ["In", 0.2488, 0.7452, 0.3965], ["In", 0.4987, 0.0494, 0.4122], ["In", 0.773, 0.2447, 0.4278], ["In", 0.5003, 0.4834, 0.4075], ["In", 0.7737, 0.7863, 0.4277], ["P", 0.1167, 0.3933, 0.368], ["P", 0.3638, 0.1403, 0.367], ["P", 0.1224, 0.8716, 0.3608], ["P", 0.392, 0.6231, 0.3664], ["P", 0.6463, 0.367, 0.3734], ["P", 0.8758, 0.1342, 0.3725], ["P", 0.6315, 0.8897, 0.3785], ["P", 0.8618, 0.6381, 0.3762], ["In", 0.0014, 0.2538, 0.3295], ["In", 0.2548, 0.005, 0.3268], ["In", 0.9881, 0.7386, 0.3283], ["In", 0.2537, 0.5035, 0.3277], ["In", 0.5085, 0.2572, 0.3303], ["In", 0.753, 0.0027, 0.3313], ["In", 0.5161, 0.762, 0.3307], ["In", 0.7512, 0.5027, 0.3313], ["P", 0.125, 0.125, 0.2877], ["P", 0.375, 0.375, 0.2877], ["P", 0.125, 0.625, 0.2877], ["P", 0.375, 0.875, 0.2877], ["P", 0.625, 0.125, 0.2877], ["P", 0.875, 0.375, 0.2877], ["P", 0.625, 0.625, 0.2877], ["P", 0.875, 0.875, 0.2877], ["In", 0.0, 0.0, 0.2466], ["In", 0.25, 0.25, 0.2466], ["In", 0.0, 0.5, 0.2466], ["In", 0.25, 0.75, 0.2466], ["In", 0.5, 0.0, 0.2466], ["In", 0.75, 0.25, 0.2466], ["In", 0.5, 0.5, 0.2466], ["In", 0.75, 0.75, 0.2466], ["P", 0.125, 0.375, 0.2055], ["P", 0.375, 0.125, 0.2055], ["P", 0.125, 0.875, 0.2055], ["P", 0.375, 0.625, 0.2055], ["P", 0.625, 0.375, 0.2055], ["P", 0.875, 0.125, 0.2055], ["P", 0.625, 0.875, 0.2055], ["P", 0.875, 0.625, 0.2055], ["In", 0.0, 0.25, 0.1644], ["In", 0.25, 0.0, 0.1644], ["In", 0.0, 0.75, 0.1644], ["In", 0.25, 0.5, 0.1644], ["In", 0.5, 0.25, 0.1644], ["In", 0.75, 0.0, 0.1644], ["In", 0.5, 0.75, 0.1644], ["In", 0.75, 0.5, 0.1644], ["P", 0.125, 0.125, 0.1233], ["P", 0.375, 0.375, 0.1233], ["P", 0.125, 0.625, 0.1233], ["P", 0.375, 0.875, 0.1233], ["P", 0.625, 0.125, 0.1233], ["P", 0.875, 0.375, 0.1233], ["P", 0.625, 0.625, 0.1233], ["P", 0.875, 0.875, 0.1233], ["In", 0.004, 0.9963, 0.0804], ["In", 0.2475, 0.2498, 0.083], ["In", 0.0002, 0.4995, 0.0835], ["In", 0.2488, 0.7529, 0.0808], ["In", 0.499, 0.0007, 0.0825], ["In", 0.75, 0.2464, 0.0818], ["In", 0.5013, 0.5008, 0.0821], ["In", 0.7509, 0.7465, 0.0835], ["P", 0.1223, 0.3763, 0.0419], ["P", 0.3614, 0.1152, 0.0435], ["P", 0.1249, 0.8715, 0.0356], ["P", 0.3822, 0.6314, 0.0395], ["P", 0.6166, 0.3654, 0.0408], ["P", 0.8726, 0.1195, 0.0381], ["P", 0.6216, 0.8653, 0.043], ["P", 0.8725, 0.6189, 0.0423], ["In", 0.0074, 0.2444, 0.0014], ["In", 0.2525, 0.9973, 0.9934], ["In", 0.9947, 0.7337, 0.9992], ["In", 0.2524, 0.5029, 0.0041], ["In", 0.4653, 0.2589, 0.0044], ["In", 0.7604, 0.9701, 0.002], ["In", 0.4886, 0.7688, 0.9956], ["In", 0.7575, 0.481, 0.0044], ["N", 0.1486, 0.2632, 0.46], ["N", 0.3767, 0.6409, 0.8555], ["O", 0.9514, 0.9062, 0.6248], ["N", 0.2572, 0.9636, 0.5108], ["N", 0.5395, 0.5854, 0.6048], ["O", 0.5804, 0.859, 0.7082], ["O", 0.1777, 0.0314, 0.7951], ["N", 0.6459, 0.961, 0.5221], ["O", 0.7174, 0.6165, 0.7529], ["N", 0.402, 0.3555, 0.432], ["O", 0.32, 0.2248, 0.5142], ["Nb", 0.0899, 0.443, 0.8718], ["Nb", 0.7299, 0.9283, 0.712], ["N", 0.1724, 0.3525, 0.9087], ["O", 0.9193, 0.9471, 0.4474], ["Nb", 0.8755, 0.3319, 0.9265], ["Si", 0.0499, 0.0749, 0.7859], ["Nb", 0.7901, 0.955, 0.8035], ["Nb", 0.4951, 0.7225, 0.8821], ["Nb", 0.0217, 0.3568, 0.4798], ["Si", 0.914, 0.0303, 0.4846], ["O", 0.2265, 0.8865, 0.8647], ["Nb", 0.8516, 0.7306, 0.6041], ["Si", 0.1795, 0.8836, 0.9069], ["N", 0.0776, 0.5025, 0.4742], ["Si", 0.5742, 0.8711, 0.4929], ["O", 0.4526, 0.8156, 0.5029], ["Nb", 0.894, 0.8591, 0.9226], ["N", 0.807, 0.008, 0.582], ["Nb", 0.5132, 0.9969, 0.9414], ["Nb", 0.9881, 0.9503, 0.5745], ["O", 0.0358, 0.1014, 0.7417], ["O", 0.8891, 0.8754, 0.9771], ["O", 0.83, 0.4876, 0.9132], ["N", 0.3134, 0.8237, 0.7886], ["N", 0.7634, 0.2359, 0.9179], ["N", 0.8068, 0.9883, 0.9143], ["Nb", 0.4424, 0.5597, 0.4968], ["O", 0.2116, 0.7606, 0.926], ["O", 0.4927, 0.4451, 0.9476], ["Si", 0.9845, 0.1876, 0.8536], ["N", 0.3032, 0.6227, 0.4786], ["N", 0.7298, 0.0013, 0.7584], ["O", 0.9683, 0.3688, 0.6612], ["O", 0.5033, 0.6951, 0.7728], ["O", 0.4324, 0.4088, 0.5053], ["O", 0.3086, 0.851, 0.4398], ["Si", 0.3688, 0.7187, 0.7626], ["O", 0.1842, 0.3869, 0.6399], ["O", 0.5033, 0.1296, 0.968], ["O", 0.9033, 0.6273, 0.5333], ["N", 0.7621, 0.6016, 0.6118], ["O", 0.996, 0.79, 0.5671], ["Nb", 0.5623, 0.4436, 0.8544], ["O", 0.0421, 0.2722, 0.6], ["O", 0.1331, 0.6271, 0.9801], ["O", 0.8066, 0.7634, 0.7073], ["N", 0.8068, 0.1269, 0.4814], ["N", 0.3871, 0.0934, 0.5756], ["Nb", 0.6448, 0.1076, 0.4902], ["O", 0.7645, 0.798, 0.7993], ["N", 0.5468, 0.2067, 0.5174], ["O", 0.0409, 0.8899, 0.906], ["O", 0.8433, 0.7535, 0.8835], ["O", 0.6317, 0.6372, 0.6853], ["O", 0.6368, 0.9283, 0.9611], ["O", 0.2915, 0.562, 0.6093], ["O", 0.5788, 0.0861, 0.9008], ["N", 0.4711, 0.7684, 0.6359], ["Nb", 0.4197, 0.2369, 0.556], ["O", 0.4018, 0.9105, 0.9735], ["Si", 0.0765, 0.3002, 0.6434], ["Nb", 0.3397, 0.3779, 0.9263], ["O", 0.9678, 0.3171, 0.8721], ["Si", 0.1758, 0.6296, 0.9366], ["Nb", 0.0218, 0.0643, 0.6899], ["O", 0.9813, 0.339, 0.5321], ["O", 0.0059, 0.2366, 0.9417], ["O", 0.2809, 0.539, 0.9393], ["N", 0.8998, 0.9306, 0.5208], ["O", 0.33, 0.3528, 0.9812], ["O", 0.5866, 0.5702, 0.8951], ["Nb", 0.4421, 0.2567, 0.472], ["O", 0.8614, 0.1291, 0.8513], ["O", 0.8259, 0.5408, 0.6894], ["O", 0.3691, 0.9662, 0.6785], ["N", 0.6767, 0.9904, 0.8419], ["O", 0.6567, 0.7655, 0.4809], ["Nb", 0.3346, 0.5325, 0.8211], ["N", 0.1248, 0.7438, 0.4907], ["O", 0.5517, 0.3474, 0.5767], ["O", 0.0332, 0.1902, 0.8113], ["Nb", 0.6232, 0.6967, 0.6371], ["N", 0.8881, 0.9548, 0.6947], ["O", 0.6906, 0.0255, 0.6711], ["Nb", 0.8121, 0.0033, 0.6358], ["Nb", 0.7324, 0.0996, 0.8869], ["O", 0.64, 0.3212, 0.8561], ["N", 0.0823, 0.5747, 0.905], ["N", 0.9026, 0.3618, 0.4438], ["Nb", 0.8567, 0.4688, 0.6409], ["N", 0.4881, 0.8837, 0.8944], ["Nb", 0.9134, 0.6114, 0.8958], ["Si", 0.0239, 0.3814, 0.5722], ["O", 0.9571, 0.5329, 0.8524], ["O", 0.4435, 0.9858, 0.8289], ["O", 0.8707, 0.3666, 0.9797], ["N", 0.1308, 0.011, 0.5789], ["N", 0.6627, 0.5355, 0.5351], ["Nb", 0.1623, 0.1815, 0.9251], ["N", 0.5886, 0.1828, 0.4436], ["O", 0.6582, 0.5572, 0.8263], ["O", 0.3047, 0.6015, 0.7752], ["Si", 0.162, 0.6171, 0.4678], ["O", 0.9385, 0.4669, 0.5941], ["Nb", 0.971, 0.762, 0.5087], ["Nb", 0.1938, 0.1146, 0.4749], ["Nb", 0.4372, 0.84, 0.6848], ["Si", 0.5623, 0.56, 0.9412], ["O", 0.9366, 0.696, 0.9434], ["Nb", 0.9778, 0.805, 0.6844], ["O", 0.5406, 0.5714, 0.4567], ["O", 0.3568, 0.7422, 0.7187], ["O", 0.9601, 0.6934, 0.6446], ["N", 0.8655, 0.7138, 0.4725], ["O", 0.1571, 0.1478, 0.9776], ["O", 0.4935, 0.6834, 0.9431], ["O", 0.417, 0.4055, 0.8809], ["N", 0.7528, 0.781, 0.5545], ["Si", 0.2422, 0.4329, 0.6014], ["O", 0.1387, 0.6351, 0.4228], ["O", 0.5601, 0.9687, 0.4609], ["Si", 0.7647, 0.9234, 0.545], ["O", 0.7369, 0.386, 0.6258], ["O", 0.1452, 0.4469, 0.5693], ["O", 0.0987, 0.9337, 0.6807], ["O", 0.9095, 0.1185, 0.6498], ["O", 0.323, 0.2137, 0.9226], ["Si", 0.5494, 0.923, 0.851], ["Nb", 0.75, 0.6615, 0.5176], ["O", 0.0823, 0.1309, 0.8807], ["Nb", 0.3949, 0.6736, 0.5939], ["O", 0.3343, 0.3448, 0.5866], ["O", 0.1056, 0.1903, 0.6686], ["O", 0.4286, 0.637, 0.5455], ["O", 0.4628, 0.4429, 0.8113], ["O", 0.3217, 0.82, 0.5778], ["Nb", 0.2827, 0.9741, 0.5648], ["Nb", 0.6464, 0.6821, 0.7964], ["N", 0.5731, 0.7786, 0.8394], ["O", 0.6696, 0.5773, 0.9674], ["O", 0.0416, 0.7407, 0.7212], ["O", 0.3595, 0.1255, 0.4547], ["Nb", 0.2907, 0.9392, 0.8187], ["O", 0.1621, 0.0448, 0.431], ["O", 0.0388, 0.0849, 0.494], ["Si", 0.7501, 0.6358, 0.7098], ["N", 0.7426, 0.8172, 0.6316], ["Nb", 0.6398, 0.4715, 0.5839], ["Nb", 0.2919, 0.8188, 0.4883], ["O", 0.1969, 0.4564, 0.8339], ["O", 0.2188, 0.9941, 0.9309], ["O", 0.953, 0.9841, 0.7987]]}, "definitions": "The barrier for holes is the channel's valence edge less the insulator's, and that for electrons is the insulator's conduction edge less the channel's. By our own rule, the glass's valence edge passes over one filled level for every 20 anions, which in oxides usually puts it 0.2 to 0.7 eV under the highest, and with nitrogen can put it further. Its conduction edge passes over up to as many empty levels that are spread over fewer than ten atoms.", "run_times": ["r²SCAN and HSE06 on the channel's crystal in our DFT code (8 atoms): 28 s on 16 vCPUs (AMD EPYC).", "melt, quench and vibrations of the glass with PET-MAD, 6 runs (104 atoms): 1,892 to 3,090 s each on 4 vCPUs (AMD EPYC).", "r²SCAN relaxation of the glass in our DFT code, 6 runs (104 atoms): 329 to 1,751 s each on 16 vCPUs (AMD EPYC, Intel Xeon).", "levels of the glass in our DFT code, once with HSE06 and twice with dielectric-dependent PBE0, 6 runs (104 atoms): 271 to 624 s each on 16 vCPUs (Intel Xeon).", "melt and quench of the insulator on the channel with PET-MAD, 10 runs (251 atoms): 1,198 to 1,576 s each on 16 vCPUs (AMD EPYC).", "r²SCAN relaxation of the stack in our DFT code, 10 runs (251 atoms): 214 to 502 s each on 16 vCPUs (AMD EPYC, Intel Xeon)."]}